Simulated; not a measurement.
{"formula": "Pt2AuAl2", "space_group": "P4/mbm", "property": "Bader charges", "method": {"name": "r²SCAN, with Bader's analysis of the density", "program": "our DFT code", "known_error": "In our tests on over 100 crystals, our DFT code's and VASP's mean charges of an element differed by 0.01 e in the median, and by about 0.3 e at most, in perchlorates, where our DFT code's match a calculation with all the electrons."}, "notes": ["A Bader charge is not an oxidation state: in a salt it's usually smaller, and in an alloy it also counts how the atoms share the space.", "Our own script averages the atoms' charges, and gives any maximum of the density on a bond between two like atoms of a non-metal or metalloid to those atoms.", "Electrons between the atoms, as in an electride, count as an atom's unless the density has a maximum there.", "The values leave out spin–orbit coupling."], "structure": {"cell": {"a": 7.391, "c": 2.818}, "sites": [["Pt", "4g", 0.142, 0.642, 0], ["Au", "2a", 0, 0, 0], ["Al", "4h", 0.3451, 0.8451, 0.5]], "relaxed_in": "r²SCAN", "starting_structure": "a calculated one from the Alexandria database"}, "values": {"mean_charges_e": {"Pt": -2.03, "Au": -0.26, "Al": 2.16}, "mean_basin_volumes_Å3": {"Pt": 23.6, "Au": 19.4, "Al": 5.2}}, "ground_state": {"method": "r²SCAN", "program": "our DFT code", "energy_above_hull_meV_per_atom": 48, "magnetic_order": "none"}, "run_times": {"this_property": ["Our DFT code, r²SCAN single point with Bader charges (10 atoms, 550 k-points): 24 s on 4 vCPUs (AMD EPYC)."]}}